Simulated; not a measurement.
{"series": "The hop of an interstitial Zr in crystals with a gap, at the charge +4", "what_changes": "the host", "about": "These values are gathered from the members' own records, and the series may have further members that aren't given here. A pair of members is compared in the methods that have both. The methods disagree on it if two put it in opposite orders, each by more than any stated margin, and it's otherwise too close to tell if one is within that margin. Signs are counted likewise. A percentage is null where the mean size is within the margin. Agreement between methods doesn't show that they're right.", "quantities": [{"quantity": "the migration volume, in Å³", "methods_and_checks": ["Plane-wave PAW DFT, from supercells' stresses, with each method on its own lattice. This kind missed its check against measurements. The main methods missed five measured migration volumes, all small, by 93% of their mean size on average. Only one was in a host with a gap, germanium, where r²SCAN has the right sign but over twice the size. No saddle's anisotropy was checked. A migration volume can depend on the supercell's size, mostly in oxides and Ge. In r²SCAN a larger supercell changed 13 of 77 migration volumes by over 10% and 0.5 Å³, with a median of 19% among those. Ten of them were among the 32 in oxides, and two among the five in Ge."], "members": [{"member": "4H-SiC", "note": "The atom that moves most is Si.", "r²SCAN": -0.8, "HSE06": -0.7, "PBEsol": -0.7}, {"member": "anatase TiO2", "note": "In its lowest form the added Zr has taken a site of Ti, and the atom between the sites is the Ti that it ousted."}, {"member": "bixbyite Sc2O3", "note": "In its lowest form the added Zr has taken a site of Sc, and the lattice nearby has made room for the Sc that it ousted."}, {"member": "hexagonal La2O3"}, {"member": "monoclinic HfO2", "note": "The atom that moves most is Hf. In its lowest form the added Zr has taken a site of Hf, and the atom between the sites is the Hf that it ousted."}, {"member": "polar orthorhombic HfO2", "note": "In its lowest form the added Zr has taken a site of Hf, and the atom between the sites is the Hf that it ousted."}, {"member": "quartz-type GeO2"}, {"member": "rutile SnO2"}, {"member": "zinc-blende CdTe", "r²SCAN": -11.1, "HSE06": -9.7, "PBEsol": -11.5}, {"member": "zinc-blende InP", "r²SCAN": 2.0, "HSE06": 2.0, "PBEsol": 2.0}, {"member": "zircon-type HfSiO4"}]}]}